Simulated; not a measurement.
{"formula": "K2LiVO4", "space_group": "C2/m", "property": "elastic stiffness", "method": {"name": "r²SCAN, from the stresses under strains of about 1% with the atoms relaxed, at 0 K", "program": "dft", "known_error": "In our tests of r²SCAN on semiconductors and insulators without moments, the bulk modulus was typically 6% from the measured one (167 crystals), and the shear modulus 4%, mostly too high (57)."}, "notes": ["The constants are the independent ones, in Voigt's notation, with x along a and y in the plane of a and b.", "The first three moduli are a polycrystal's, as Hill's means of Reuss's and Voigt's bounds, and they give the sound speeds and the Debye temperature. The hydrostatic bulk modulus is a single crystal's, in the limit of zero pressure. The minimum conductivity is Cahill's estimate of what vibrations alone would carry in the same solid fully disordered, at high temperature, and isn't the crystal's.", "An elastically stable crystal can still have unstable vibrations.", "The remaining notes are on the crystal's structure and ground state.", "In a chromate or an alkali metal's vanadate, the gap in r²SCAN can be too wide, as four were by 15 to 23% in our tests."], "caution": "Some of these results are doubtful; see the notes after them.", "values": {"bulk_modulus_GPa": 40.7, "shear_modulus_GPa": 15.1, "young_modulus_GPa": 40.3, "poisson_ratio": 0.33, "elastically_stable": true, "elastic_constants_GPa": {"C11": 48.7, "C12": 39.9, "C13": 23.9, "C22": 73.6, "C23": 20.4, "C33": 81.7, "C44": 10.3, "C55": 31.5, "C66": 25.6, "C15": -2.9, "C25": -2.4, "C35": -0.5, "C46": -13.2}, "density_g_per_cm3": 2.76, "hydrostatic_bulk_modulus_GPa": 39.9, "bulk_modulus_bounds_GPa": [39.9, 41.4], "shear_modulus_bounds_GPa": [8.7, 21.5], "universal_anisotropy_index": 7.4, "bulk_over_shear_modulus": 2.69, "young_moduli_along_x_y_z_GPa": [24.8, 40.9, 69.9], "linear_compressibilities_along_x_y_z_per_TPa": [13.6, 4.27, 7.21], "longitudinal_sound_speed_km_per_s": 4.69, "transverse_sound_speed_km_per_s": 2.34, "mean_sound_speed_km_per_s": 2.62, "debye_temperature_K": 316, "minimum_lattice_thermal_conductivity_W_per_m_K": 0.86}, "structure": {"cell": {"a": 8.368, "b": 7.68, "c": 7.479, "beta": 90.34}, "sites": [["K", "4g", 0, 0.2154, 0], ["K", "4i", 0.299, 0, 0.3245], ["Li", "4h", 0, 0.1765, 0.5], ["V", "4i", 0.2875, 0, 0.7444], ["O", "4i", 0.0975, 0, 0.6567], ["O", "4i", 0.279, 0, 0.9728], ["O", "8j", 0.1123, 0.3193, 0.3282]], "relaxed_in": "r²SCAN", "starting_structure": "a measured one from the Crystallography Open Database"}, "ground_state": {"method": "r²SCAN", "program": "dft", "energy_above_hull_meV_per_atom": 0, "magnetic_order": "none"}, "notes_on_the_results": {"notes": ["The crystal is so anisotropic that its polycrystal's shear modulus, and what follows from that, is only a rough guide."]}, "run_times": {"this_property": ["r²SCAN relaxation in a fixed cell for the elastic constants, 9 runs (16 atoms, 75 k-points): from 9 s (5 steps) to 21 s (6 steps) on 16 vCPUs (AMD EPYC), summing to 2.4 min."]}}